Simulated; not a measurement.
{"formula": "ZrAl3", "space_group": "I4/mmm", "property": "relaxed structure and ground state", "method": {"name": "PBE", "program": "VASP 6.6.1", "in_general": "The crystal is relaxed with density functional theory in VASP, a plane-wave PAW code, using PBE, a GGA functional, with spin. DFT starts from a learned potential's guess (PET-MAD or PET-OMat) where that lies near the starting structure, and from the starting structure too where the guess goes far. A few collinear magnetic orders are tried wherever a moment survives, and the relaxation keeps the starting symmetry unless such an order lowers it. All this is at 0 K, for perfectly ordered crystals, without zero-point energy, spin–orbit coupling, a Hubbard U or long-range dispersion forces. VASP gives the energies, forces and stresses, and our own optimiser moves the atoms and the cell, with the stress corrected for the finite cutoff."}, "values": {"volume_Å3_per_atom": 17.47, "density_g_per_cm3": 4.09, "formation_energy_eV_per_atom": -0.492, "band_gap_eV": 0.0, "magnetic_order": "none"}, "structure": {"cell": {"a": 4.016, "c": 17.327}, "sites": [["Zr", "4e", 0, 0, 0.1188], ["Al", "4c", 0, 0.5, 0], ["Al", "4d", 0, 0.5, 0.25], ["Al", "4e", 0, 0, 0.3749]], "relaxed_in": "PBE", "starting_structure": "a measured one from the Crystallography Open Database", "before_relaxation": {"space_group": "I4/mmm", "cell": {"a": 3.999, "c": 17.283}, "sites": [["Zr", "4e", 0, 0, 0.1189], ["Al", "4c", 0, 0.5, 0], ["Al", "4d", 0, 0.5, 0.25], ["Al", "4e", 0, 0, 0.375]]}}, "measured": ["Measured at an unlisted temperature: a = 3.999 Å and c = 17.283 Å (Ma et al., Acta Crystallographica B, 1992; COD 2100751). The relaxed volume is 1.1% larger. In the measured cell, the relaxed fractional coordinates put every atom within 0.01 Å of its measured place."], "notes_on_the_results": {"notes": ["Relaxed ZrAl₃: space group I4/mmm, 8 atoms in the primitive cell, 17.47 Å³ per atom, 4.09 g/cm³", "Neighbours: Zr has 12 Al (4 at 2.84, 4 at 2.88 and 4 at 3.03 Å) [cuboctahedron]. Al1 has 8 Al (4 at 2.84 and 4 at 2.96 Å) and 4 Zr at 2.88 Å [cuboctahedron]. Al2 has 8 Al (4 at 2.84 and 4 at 2.95 Å) and 4 Zr at 3.03 Å [cuboctahedron]. Al3 has 4 Zr at 2.84 Å and 8 Al (4 at 2.95 and 4 at 2.96 Å) [cuboctahedron].", "Formation energy: −0.492 eV per atom, from hcp Zr (space group P6_3/mmc) and fcc Al (space group Fm-3m).", "Magnetism: no moments survive from a start with parallel spins.", "Band gap (PBE): none, so it is a metal. Its electrons could fill whole bands, but these overlap the next by at least 1.92 eV. The density of states at the Fermi level, averaged over about 0.1 eV, is 0.25 per eV per atom."]}, "run_times": {"this_calculation": ["VASP, PBE single point, 2 runs (8 atoms): 14 s (75 k-points, spin-polarised, light settings) and 17 s (400 k-points) on 16 vCPUs.", "The learned potential PET-OMat, finite-difference Hessian to precondition DFT's relaxation, 2 runs (8 atoms): 12 s each on 4 vCPUs (Intel Xeon).", "VASP, PBE relaxation, 2 runs (8 atoms, 2 steps): 33 s (400 k-points) and 41 s (144 k-points) on 16 vCPUs (AMD EPYC).", "VASP, PBE single point with band energies (8 atoms, 400 k-points, bands at 87 k-points): 38 s on 16 vCPUs (AMD EPYC).", "Together these used 40 vCPU-minutes."]}}